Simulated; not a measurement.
{"series": "Mg in place of Ga at the dislocations of GaAs", "what_changes": "the dislocation", "about": "These values are gathered from the members' own records, and the series may have further members that aren't given here. A pair of members is compared in the methods that have both. The methods disagree on it if two put it in opposite orders, each by more than any stated margin, and it's otherwise too close to tell if one is within that margin. Signs are counted likewise. A percentage is null where the mean size is within the margin. Agreement between methods doesn't show that they're right.", "quantities": [{"quantity": "the binding energy at the best place found, with the Fermi level at mid-gap unless a note says otherwise, in eV (positive for attraction)", "methods_and_checks": ["Plane-wave PAW DFT, on periodic arrays of dislocations 1 to 4 nm apart. r²SCAN relaxed the structures, and the other methods are single points. This kind of calculation missed its small check against measurements. In Si, r²SCAN binds neutral O 44% and neutral B 90% more strongly than measured, and neutral Au 53% more weakly, though measurements average over sites. A weaker check of sites, mostly against images of nitride alloys, passed with 9 of 10: in eight cases in GaN, AlN and diamond (four from one experiment) r²SCAN puts the solute on the observed side of the core, as its size alone would, and in GaN it picks the dislocation that gathers more Al, but not the one that gathers more Mg. Binding energies in other hosts, and the charge levels, are unchecked."], "members": [{"member": "30° Shockley partial (As core)", "note": "Its charge is −1 at the core and −1 in the perfect crystal. Its record lists doubts.", "r²SCAN": 0.56, "HSE06": 0.58, "dielectric-dependent r²SCAN hybrid": 0.58}, {"member": "30° Shockley partial (Ga core)", "note": "Its charge is −1 at the core and −1 in the perfect crystal. Its record lists doubts."}, {"member": "90° Shockley partial (As core; double period)", "note": "Its charge is −1 at the core and −1 in the perfect crystal. Its record lists doubts."}, {"member": "90° Shockley partial (Ga core; double period)", "note": "Its charge is +1 at the core and −1 in the perfect crystal. Its record lists doubts.", "r²SCAN": 0.24, "HSE06": 0.35, "dielectric-dependent r²SCAN hybrid": 0.24}, {"member": "Frank partial of vacancy type (As core)", "note": "Its charge is +1 at the core and −1 in the perfect crystal. Its Fermi level is 58% of the way up the gap. Its record lists doubts.", "r²SCAN": 1.01, "HSE06": 1.07, "dielectric-dependent r²SCAN hybrid": 0.99}, {"member": "Frank partial of vacancy type (Ga core)", "note": "Its charge is −1 at the core and −1 in the perfect crystal. Its record lists doubts.", "r²SCAN": 0.68, "HSE06": 0.68, "dielectric-dependent r²SCAN hybrid": 0.7}, {"member": "Lomer edge dislocation (As core)", "note": "Its charge is −1 at the core and −1 in the perfect crystal. Its Fermi level is 47% of the way up the gap. In r²SCAN the clean cell would itself take up charge at that Fermi level, so the neutral line isn't the true reference there. Its record lists other doubts.", "r²SCAN": 1.23, "HSE06": 1.25, "dielectric-dependent r²SCAN hybrid": 1.28}, {"member": "Lomer edge dislocation (Ga core)", "note": "Its charge is −1 at the core and −1 in the perfect crystal. Its Fermi level is 47% of the way up the gap. In r²SCAN the clean cell would itself take up charge at that Fermi level, so the neutral line isn't the true reference there. Its record lists other doubts.", "r²SCAN": 0.41, "HSE06": 0.42, "dielectric-dependent r²SCAN hybrid": 0.42}, {"member": "perfect screw dislocation (glide set)", "note": "Its charge is −1 at the core and −1 in the perfect crystal.", "r²SCAN": 0.51, "HSE06": 0.54, "dielectric-dependent r²SCAN hybrid": 0.53}, {"member": "perfect 60° dislocation (As core)", "note": "Its charge is −1 at the core and −1 in the perfect crystal. Its record lists doubts.", "r²SCAN": 0.72, "HSE06": 0.71, "dielectric-dependent r²SCAN hybrid": 0.75}, {"member": "perfect 60° dislocation (Ga core)", "note": "Its charge is −1 at the core and −1 in the perfect crystal. Its record lists doubts.", "r²SCAN": 0.68, "HSE06": 0.7, "dielectric-dependent r²SCAN hybrid": 0.7}]}]}